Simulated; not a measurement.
{"formula": "CuAu2ZnAl", "space_group": "P2_1/m", "property": "relaxed structure and formation energy", "method": {"name": "r²SCAN", "program": "our DFT code", "known_error": "On alloys and other crystals with few anions or none in our tests, it missed measured formation enthalpies by 0.05 eV per atom and volumes by 1.5% on average. Its competing phases and elements may have used any of our builds. Put on one zero, their energies agreed within 0.13 meV per atom in nine of ten, but about one magnetic run in fifty ended in another state."}, "notes": ["A learned potential took the relaxation's first steps, and DFT finished it. No distortion of lower symmetry was looked for, except any that an order of spins or orbitals brings, so the crystal may be unstable against one.", "The values with spin–orbit coupling rest on a further run, with no atom moved. All the others leave it out. In our tests on six compounds, our DFT code and VASP differed by 0.01 eV per atom on average in the coupling's effect on the formation energy.", "The hull is built from a list of measured and predicted phases of these elements, in the same method. Most of those were relaxed by a learned potential and then loosely by DFT, which in a few left the potential's cell as it was.", "In our tests the cohesive energies of 22 transition metals missed by 0.4 eV per atom on average, and a compound carries its elements' errors in proportion.", "The states at the Fermi level are averaged over about 0.1 eV.", "A label such as Au1 counts that element's sites, in the structure's order.", "The formation energy is relative to fcc Cu, fcc Au, hcp Zn and fcc Al.", "Our list of phases has no other structure of this formula, so none was compared."], "values": {"formation_energy_eV_per_atom": -0.242, "energy_above_hull_meV_per_atom": 31, "cohesive_energy_eV_per_atom": 3.4, "band_gap_eV": 0.0, "states_at_fermi_level_per_eV_per_atom": 0.19, "unenhanced_sommerfeld_coefficient_mJ_per_K2_per_mol_of_atoms": 0.45, "density_g_per_cm3": 12.04, "volume_Å3_per_atom": 15.17, "magnetic_order": "none", "formation_energy_with_spin_orbit_eV_per_atom": -0.261, "band_gap_with_spin_orbit_eV": 0.0, "states_at_fermi_level_with_spin_orbit_per_eV_per_atom": 0.19, "dimensions_of_bonding": 3, "is_polar": false, "nearest_neighbours_Å": {"Cu–Zn": 2.53, "Cu–Al": 2.57, "Au–Al": 2.6}, "neighbours": {"Cu": "3 Zn (2 at 2.53 and 1 at 2.56 Å), 1 Al at 2.57 Å, 6 Au (2 at 2.71, 1 at 2.73 and 3 at 2.86 Å) and 2 Cu at 2.86 Å [cuboctahedron]", "Au1": "3 Al (1 at 2.60 and 2 at 2.64 Å), 3 Zn (2 at 2.66 and 1 at 2.75 Å), 3 Cu at 2.86 Å and 3 Au (1 at 2.95 and 2 at 3.14 Å)", "Au2": "3 Al (1 at 2.62 and 2 at 2.78 Å), 3 Zn (2 at 2.69 and 1 at 3.31 Å), 3 Cu (2 at 2.71 and 1 at 2.73 Å) and 3 Au (2 at 2.86 and 1 at 2.95 Å)", "Zn": "3 Cu (2 at 2.53 and 1 at 2.56 Å), 6 Au (5 at 2.66 to 2.75 and 1 at 3.31 Å) and 3 Al (2 at 3.13 and 1 at 3.21 Å)", "Al": "1 Cu at 2.57 Å, 6 Au at 2.60 to 2.78 Å, 2 Al at 2.99 Å and 3 Zn (2 at 3.13 and 1 at 3.21 Å) [distorted cuboctahedron]"}, "shortest_distances_of_other_pairs_Å": {"Zn–Zn": 3.86}, "lowest_mixture_of_other_formulas": [{"formula": "Cu2AuAl", "space_group": "Pmmn", "share_of_atoms": 0.4, "formation_energy_eV_per_atom": -0.245, "structure_is_by_analogy": true}, {"formula": "AuZn", "space_group": "P2_13", "share_of_atoms": 0.229, "formation_energy_eV_per_atom": -0.232, "structure_is_by_analogy": true}, {"formula": "Au2Zn2Al", "space_group": "P2_1/m", "share_of_atoms": 0.214, "formation_energy_eV_per_atom": -0.313, "structure_is_from": "our own calculations"}, {"formula": "Au7Al4", "space_group": "P2_1/m", "share_of_atoms": 0.157, "formation_energy_eV_per_atom": -0.349, "structure_is_from": "our own calculations"}], "energy_above_that_mixture_meV_per_atom": 31}, "structure": {"cell": {"a": 6.244, "b": 3.865, "c": 6.285, "beta": 90.92}, "sites": [["Cu", "2e", 0.1566, 0.25, 0.0656], ["Au", "2e", 0.5286, 0.25, 0.8058], ["Au", "2e", 0.9772, 0.25, 0.666], ["Zn", "2e", 0.7645, 0.25, 0.1799], ["Al", "2e", 0.3268, 0.25, 0.44]], "relaxed_in": "r²SCAN", "before_relaxation": {"source": "a calculated one from the Alexandria database", "space_group": "P2_1/m", "cell": {"a": 6.323, "b": 3.904, "c": 6.383, "beta": 91.23}, "sites": [["Cu", "2e", 0.1565, 0.25, 0.0653], ["Au", "2e", 0.5302, 0.25, 0.8034], ["Au", "2e", 0.9776, 0.25, 0.666], ["Zn", "2e", 0.7628, 0.25, 0.1818], ["Al", "2e", 0.3269, 0.25, 0.44]]}}, "notes_on_the_results": {"notes": ["The AuZn in the mixture lies 10 meV per atom below a measured form, which is in space group Pm-3m (COD 1510322).", "No lower state came from starting with parallel spins."]}, "run_times": {"relaxation_and_ground_state": ["The learned potential PET-MAD, first guess at the structure, which DFT may not use (10 atoms): 16 s on 4 vCPUs (Intel Xeon).", "Our DFT code, r²SCAN single point, 4 runs (10 atoms): from 15 s (60 k-points, spin-polarised) to 29 s (192 k-points, spin-polarised, light settings) on 4 vCPUs, summing to 77 s.", "Our DFT code, r²SCAN single point (10 atoms, 560 k-points): 11 s on 16 vCPUs (AMD EPYC).", "Our DFT code, r²SCAN relaxation, 2 runs (10 atoms): 13 s (240 k-points, 6 steps) and 19 s (560 k-points, 5 steps) on 16 vCPUs (AMD EPYC).", "Our DFT code, r²SCAN single point with band energies (10 atoms, 294 k-points, bands at 420 k-points): 13 s on 16 vCPUs (AMD EPYC).", "Our DFT code, r²SCAN single point with density of states (10 atoms, 128 k-points, 1,024-point k-mesh for the density of states): 10 s on 16 vCPUs (AMD EPYC).", "Our DFT code, r²SCAN+SOC single point with density of states (10 atoms, 128 k-points, 1,024-point k-mesh for the density of states): 35 s on 16 vCPUs (AMD EPYC).", "Together these used 33 vCPU-minutes."]}}